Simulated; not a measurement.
{"formula": "V7Pd", "space_group": "I4/mmm", "property": "relaxed structure and formation energy", "method": {"name": "r²SCAN", "program": "dft", "known_error": "On alloys and other crystals with few anions or none in our tests, it missed measured formation enthalpies by 0.05 eV per atom and volumes by 1.5% on average. Its competing phases and elements may have used any of our builds. Put on one zero, their energies agreed within 0.13 meV per atom in nine of ten, but about one magnetic run in fifty ended in another state."}, "notes": ["A learned potential took the relaxation's first steps, and DFT finished it. No distortion of lower symmetry was looked for, except any that an order of spins or orbitals brings, so the crystal may be unstable against one.", "The hull is built from a list of measured and predicted phases of these elements, in the same method. Most of those were relaxed by a learned potential and then loosely by DFT, which in a few left the potential's cell as it was.", "In our tests the cohesive energies of 22 transition metals missed by 0.4 eV per atom on average, and a compound carries its elements' errors in proportion.", "The states at the Fermi level are averaged over about 0.1 eV.", "A label such as V1 counts that element's sites, in the structure's order.", "The formation energy is relative to bcc V and fcc Pd (ferromagnetic in r²SCAN, unlike the real metal; the moments lower that metal by about 10 meV per Pd atom).", "Our list of phases has no other structure of this formula, so none was compared."], "structure": {"cell": {"a": 4.225, "c": 11.965}, "sites": [["V", "2a", 0, 0, 0], ["V", "4e", 0, 0, 0.2449], ["V", "8g", 0, 0.5, 0.1297], ["Pd", "2b", 0, 0, 0.5]], "relaxed_in": "r²SCAN", "before_relaxation": {"source": "a calculated one from the Alexandria database", "space_group": "I4/mmm", "cell": {"a": 4.256, "c": 12.033}, "sites": [["V", "2a", 0, 0, 0], ["V", "4e", 0, 0, 0.2451], ["V", "8g", 0, 0.5, 0.13], ["Pd", "2b", 0, 0, 0.5]]}}, "values": {"formation_energy_eV_per_atom": -0.092, "energy_above_hull_meV_per_atom": 9, "cohesive_energy_eV_per_atom": 4.69, "band_gap_eV": 0.0, "states_at_fermi_level_per_eV_per_atom": 0.8, "unenhanced_sommerfeld_coefficient_mJ_per_K2_per_mol_of_atoms": 1.88, "density_g_per_cm3": 7.2, "volume_Å3_per_atom": 13.35, "magnetic_order": "none", "list_of_orders": [{"order": "spins opposed in all of the V1–V3 pairs at 2.62 Å (0.2 μB on only 3/5 of the V)", "energy_meV_per_magnetic_atom": -0.2}, {"order": "no moments", "energy_meV_per_magnetic_atom": 0}], "dimensions_of_bonding": 3, "is_polar": false, "nearest_neighbours_Å": {"V–V": 2.52, "V–Pd": 2.62}, "neighbours": {"V1": "10 V (8 at 2.62 and 2 at 2.93 Å) and 4 Pd at 2.99 Å", "V2": "13 V (8 at 2.52 to 2.59 and 5 at 2.93 to 2.99 Å) and 1 Pd at 3.05 Å", "V3": "12 V at 2.52 to 3.10 Å and 2 Pd at 2.62 Å", "Pd": "14 V (8 at 2.62, 4 at 2.99 and 2 at 3.05 Å)"}, "lowest_mixture_of_other_formulas": [{"formula": "V5Pd", "space_group": "C2/m", "share_of_atoms": 0.562, "formation_energy_eV_per_atom": -0.126, "structure_is_by_analogy": true}, {"formula": "V13Pd", "space_group": "P-1", "share_of_atoms": 0.438, "formation_energy_eV_per_atom": -0.068, "structure_is_from": "our own calculations"}], "energy_above_that_mixture_meV_per_atom": 9}, "notes_on_the_results": {"notes": ["The relaxed crystal is itself among the listed phases, one from Alexandria.", "No state is clearly lower than this one, of those found from six collinear starts. The list's distances and energies, per magnetic atom, are from rougher runs with fewer k-points, on the structure relaxed from parallel spins. With the two compared states relaxed and with the full k-points, the lowest of them lies 0.1 meV per magnetic atom below this state, which is too little to count. The atoms that count as magnetic here are 3/7 of the V."]}, "run_times": {"relaxation_and_ground_state": ["The learned potential PET-OMat, first guess at the structure, which DFT may not use (8 atoms): 10 s on 4 vCPUs (AMD EPYC).", "r²SCAN single point, 13 runs: from 6 s (8 atoms, 288 k-points, light settings) to 49 s (16 atoms, 144 k-points, spin-polarised, light settings) on 4 vCPUs (AMD EPYC), summing to 3.8 min.", "r²SCAN single point, 3 runs (16 atoms, spin-polarised): from 15 s (144 k-points, light settings) to 76 s (576 k-points) on 16 vCPUs (AMD EPYC), summing to 1.8 min.", "r²SCAN relaxation, 2 runs (8 atoms, 400 k-points, spin-polarised, 5 steps): 16 to 17 s each on 16 vCPUs (AMD EPYC).", "r²SCAN single point with band energies (8 atoms, 400 k-points, bands at 184 k-points): 21 s on 4 vCPUs (AMD EPYC).", "Together these used 55 vCPU-minutes."]}}